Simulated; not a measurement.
{"conductor": "TiSi2 (C54)", "space_group": "Fddd", "boundary": "(012) twin boundary", "disorientation_deg": 55, "series": ["The resistance of grain boundaries in TiSi2 (C54): twins by 180° about the boundary's normal", "The resistance of the (012) twin boundary in C54 conductors"], "method": "Landauer transmission at zero bias between two semi-infinite perfect crystals, from plane-wave PAW DFT in our DFT code, in r²SCAN, PBEsol and LAK (the meta-GGA of Lebeda, Aschebrock and Kümmel), all on one structure. The junction's potential comes from a slab of 160 atoms, with about 15 Å or more of each crystal, k-points that span 38 Å or more, a Gaussian smearing of 0.1 eV and no search for lower electronic states. The program then solved that slab again with Fermi–Dirac occupations at 300 K, on k-points that it chose for an error of 1% in the resistance (128 inequivalent ones in r²SCAN, where the table of runs counts the first run's). Each crystal's potential comes from a bulk run of its own. The plane waves fade out smoothly around 360 eV in r²SCAN, 330 eV in PBEsol and 570 eV in LAK. The conductance per area, G, is averaged over the electrons' energies at 300 K, with the atoms at rest, and is summed over 924 inequivalent k-points in r²SCAN, which the program refined. With G₁ and G₂ the perfect crystals' ballistic conductances, the specific resistance is 1/G − (1/G₁ + 1/G₂)/2, a formula that takes the arriving electrons' directions to be randomised. 1 fΩ m² is 10⁻¹⁵ Ω m².", "structure_found_by": "The clean boundary is flat, ordered and at 0 K. 741 trials on interatomic potentials, ranked by the learned potential PET-MAD, proposed its forms, at the crystal's own composition. r²SCAN relaxed the best in a periodic bicrystal, whose boundaries are about 14 Å apart, and this is the lowest that ended soundly, or the simplest that ties with it. It was then set between two perfect crystals at r²SCAN's lattice, which were held at the offset of that bicrystal's grains, and r²SCAN relaxed the 20 Å between them again, in a slab with about 7 Å or more of each.", "tests": "On 15 ordered grain boundaries in 11 conductors, 25 Å of each crystal in the slab changed the resistance by at most 0.5%. Relaxing a region about 10 Å thicker around each of those boundaries changed its resistance by at most 2%. As a second code, SIESTA with TBtrans repeated 200 of our smaller ordered boundaries in PBEsol, on the same structures and by the same formula. Of those, 95 had a guest, and 183 were drawn at random. It gave no result on 2 more. Our DFT code's whole resistance differed from SIESTA's by a median 1.3%, and by at most 20%.", "lab_check": "We found no usable measurement of the resistance of a boundary or fault in such a compound. On elemental metals' clean boundaries this method missed its lab check, as in earlier studies, since real polycrystals resisted up to several times as much.", "results": {"r²SCAN": {"specific_resistance_fOhm_m2": 2.5, "conductance_per_fOhm_m2": 0.2376, "perfect_crystal's_ballistic_conductance_per_fOhm_m2": 0.584, "percent_of_channels_reflected": 59.3, "program's_estimate_of_the_k_sum's_error_in_the_conductance_percent": 0.7}, "PBEsol": {"specific_resistance_fOhm_m2": 2.51, "conductance_per_fOhm_m2": 0.2368, "perfect_crystal's_ballistic_conductance_per_fOhm_m2": 0.583, "percent_of_channels_reflected": 59.4, "program's_estimate_of_the_k_sum's_error_in_the_conductance_percent": 0.8}, "LAK": {"specific_resistance_fOhm_m2": 2.47, "conductance_per_fOhm_m2": 0.2399, "perfect_crystal's_ballistic_conductance_per_fOhm_m2": 0.587, "percent_of_channels_reflected": 59.2, "program's_estimate_of_the_k_sum's_error_in_the_conductance_percent": 0.8}}, "range_across_methods_as_percent_of_their_mean": 1.7, "resistivity_that_one_such_boundary_across_a_line_every_10_nm_would_add_uOhm_cm": {"r²SCAN": 25.0, "PBEsol": 25.1, "LAK": 24.7}, "copper_calculated_likewise": {"boundary": "Σ5 (210)[001] symmetric tilt boundary", "specific_resistance_fOhm_m2": {"r²SCAN": 0.142, "PBEsol": 0.14, "LAK": 0.146}, "this_boundary's_over_that": {"r²SCAN": 18, "PBEsol": 18, "LAK": 17}}, "the_boundary": {"about": "In r²SCAN, for the clean boundary in the periodic bicrystal. A bond joins unlike atoms within 3.47 Å. An atom is disturbed if its neighbours lie, as a root mean square, over a tenth of the shortest bond from their places in either grain.", "lattice_constants_A": [4.779, 8.228, 8.521], "energy_J_m2": 1.389, "excess_volume_A3_per_A2": 0.17, "repeat's_area_A2": 44.3, "the_boundary's_plane_is": "no mirror or glide plane", "disturbed_atoms_per_nm2": 51.9, "net_bonds_missing_per_nm2": 2.3, "shortest_distances_A": {"bicrystal": {"Si–Si": 2.33, "Si–Ti": 2.46, "Ti–Ti": 2.96}, "bulk": {"Si–Si": 2.52, "Si–Ti": 2.55, "Ti–Ti": 3.19}}}, "its_electrons": {"method": "r²SCAN", "percent_reflected_at_0.15_eV_below_the_Fermi_level_at_it_and_0.15_eV_above": [57, 60, 61], "least_and_most_Bader_charge_e": {"between_the_crystals": {"Si": [-0.77, -0.32], "Ti": [1.2, 1.3]}, "in_the_lower_crystal": {"Si": -0.62, "Ti": 1.25}}}, "structure": {"repeat_in_the_plane_A": [[4.7789, 0.0, 0.0], [2.3894, 9.2657, 0.0]], "lower_crystal": {"fills_the_heights_below_A": 4.075, "vectors_A": [[-4.7789, 0.0, 0.0], [2.3894, -9.2657, 0.0], [-2.3894, 3.6532, 1.8918]], "atoms_A": [["Ti", 8.768, 8.237, 12.116], ["Ti", 7.573, 7.39, 9.278], ["Si", 6.378, 5.356, 5.825], ["Si", 6.378, 7.731, 7.055], ["Si", 7.573, 4.924, 8.001], ["Si", 7.573, 9.856, 10.555]]}, "atoms_between_A": [["Si", 5.185, 6.885, 4.212], ["Ti", 1.599, 2.887, 4.548], ["Si", 2.79, 8.156, 4.881], ["Si", 3.99, 4.079, 5.154], ["Ti", 2.793, 0.07, 5.503], ["Si", 1.6, 5.363, 5.817], ["Si", 0.4, 1.264, 6.109], ["Ti", 3.995, 6.545, 6.431], ["Si", 2.807, 2.546, 6.761], ["Si", 6.388, 7.72, 7.077], ["Ti", 5.194, 3.739, 7.36], ["Si", 3.971, 8.987, 7.735], ["Si", 2.802, 4.918, 7.977], ["Ti", 3.988, 0.936, 8.351], ["Si", 5.178, 6.199, 8.663], ["Si", 1.606, 2.111, 8.899], ["Ti", 2.785, 7.357, 9.335], ["Si", 4.013, 3.429, 9.578], ["Si", 5.157, 8.563, 9.905], ["Ti", 1.626, 4.589, 10.209], ["Si", 0.397, 0.591, 10.607], ["Si", 4.005, 5.693, 10.883], ["Ti", 2.836, 1.747, 11.081], ["Si", 6.273, 7.034, 11.547], ["Si", 5.372, 2.831, 11.659], ["Ti", 3.92, 8.165, 12.15], ["Si", 2.788, 4.026, 12.46], ["Si", 3.801, 0.072, 12.679], ["Ti", 5.222, 5.154, 13.142], ["Si", 2.68, 6.315, 13.498], ["Si", 4.3, 2.566, 13.714], ["Ti", 1.954, 1.753, 14.004], ["Si", 3.06, 8.841, 14.528], ["Si", 4.535, 6.928, 14.793], ["Ti", 3.149, 4.442, 15.129], ["Si", 5.531, 9.217, 15.41], ["Si", 5.553, 3.384, 15.673], ["Ti", 1.975, 7.071, 16.07], ["Si", 3.147, 2.092, 16.366], ["Ti", 0.761, 0.768, 16.891], ["Si", 4.305, 5.929, 16.898], ["Si", 1.957, 4.718, 17.382], ["Si", 5.588, 8.769, 17.727], ["Ti", 4.375, 3.556, 17.96], ["Si", 3.18, 7.616, 18.268], ["Si", 1.971, 2.335, 18.547], ["Ti", 5.587, 6.382, 18.946], ["Si", 4.391, 1.098, 19.193], ["Si", 3.188, 5.177, 19.541], ["Ti", 4.377, 9.18, 19.877], ["Si", 5.57, 3.89, 20.193], ["Si", 6.772, 8.004, 20.49], ["Ti", 3.178, 2.706, 20.784], ["Si", 4.373, 6.712, 21.147], ["Si", 0.793, 1.536, 21.416], ["Ti", 1.983, 5.527, 21.748], ["Si", 3.183, 0.257, 22.088], ["Si", 4.367, 4.334, 22.359], ["Ti", 3.182, 8.336, 22.697], ["Si", 1.988, 3.059, 23.02], ["Si", 5.573, 7.142, 23.314], ["Ti", 4.378, 1.875, 23.639], ["Si", 3.177, 5.866, 23.973], ["Si", 1.988, 0.685, 24.255]], "upper_crystal": {"fills_the_heights_above_A": 24.419, "vectors_A": [[4.7789, 0.0, 0.0], [-2.3894, 9.2657, 0.0], [2.3894, -3.6532, 1.8918]], "atoms_A": [["Ti", -1.599, 1.028, 26.476], ["Ti", -0.405, 1.875, 23.638], ["Si", 0.79, 3.91, 20.186], ["Si", 0.79, 1.535, 21.415], ["Si", -0.405, 4.341, 22.361], ["Si", -0.405, -0.59, 24.915]]}}, "run_times": ["r²SCAN relaxation between two leads, in our DFT code (108 atoms): 14 s on one H200.", "r²SCAN transmission in our DFT code (160 atoms): 216 s on one H200.", "PBEsol transmission in our DFT code (160 atoms): 195 s on one H200.", "LAK transmission in our DFT code (160 atoms): 343 s on one H200."]}